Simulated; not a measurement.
{"formula": "SrCa2PbCl8", "space_group": "P2/m", "property": "refractive index and optical absorption", "method": {"name": "r²SCAN with spin–orbit coupling, by independent particles, with the shift that would give HSE06's gap without the coupling, and without excitons, local fields or phonons", "program": "dft", "known_error": "In our tests it missed 15 measured gaps of compounds of Tl, Pb or Bi by 0.4 eV on average, mostly too low, and eight refractive indices were 4% too high."}, "notes": ["Each transition is smeared by 0.1 eV, which limits how well an onset is placed.", "In our tests on five halides of Tl or Pb, HSE06's gap with the coupling was 0.4 to 1.0 eV narrower than the measured one.", "The remaining notes are on the crystal's structure and ground state.", "Without spin–orbit coupling, the gap in r²SCAN+rVV10 of a halide of Tl or Pb is typically about 10% too narrow.", "With spin–orbit coupling a gap in r²SCAN+rVV10 is usually too narrow, so it needn't be nearer the real one than the gap without."], "values": {"refractive_index_at_long_wavelengths": 1.77, "electronic_permittivity": 3.12, "refractive_index_at_589_nm": 1.8, "refractive_index_at_589_nm_by_polarisation": {"at 25° from c": 1.79, "at 24° from a": 1.8, "along b": 1.82}, "birefringence_at_long_wavelengths": 0.032, "birefringence_at_589_nm": 0.034, "abbe_number": 28, "onset_of_direct_absorption_at_1_per_μm_eV": 4.58, "onset_above_band_gap_eV": 0.08, "onset_of_direct_absorption_at_10_per_μm_eV": 4.64, "direct_absorption_at_589_nm_per_μm": 0, "efficiency_of_an_ideal_solar_cell_0.5_μm_thick_by_direct_absorption_percent": 0.0}, "structure": {"cell": {"a": 6.342, "b": 8.51, "c": 6.564, "beta": 90.19}, "sites": [["Sr", "1a", 0, 0, 0], ["Ca", "2l", 0.5, 0.2501, 0.5], ["Pb", "1b", 0, 0.5, 0], ["Cl", "2m", 0.2678, 0, 0.6449], ["Cl", "2n", 0.2666, 0.5, 0.6432], ["Cl", "4o", 0.2551, 0.2494, 0.1589]], "relaxed_in": "r²SCAN+rVV10", "starting_structure": "a calculated one from the Alexandria database"}, "ground_state": {"method": "r²SCAN+rVV10", "program": "dft", "energy_above_hull_meV_per_atom": 48, "magnetic_order": "none"}, "notes_on_the_results": {"notes": ["Every transition is moved up by 0.59 eV, which without the coupling would make the least direct gap 5.53 eV, as in HSE06. The coupling narrows r²SCAN's least direct gap by 0.94 eV, to 3.99 eV, which the shift makes 4.58 eV. It narrows r²SCAN's band gap by 0.88 eV, and the same change turns the 5.38 eV in HSE06 into 4.50 eV.", "Up to 12 eV, the mean ε₂, smoothed by 0.1 eV, has peaks of 1.8 at 4.9 eV, 3.0 at 6.3 eV and 4.5 at 7.9 eV.", "Without the coupling, by the same functional and shift, absorption would reach 1 per μm at 5.53 eV, which is 0.15 eV above its band gap of 5.38 eV; the index at 589 nm would be 1.79; the Abbe number would be 32.2; a film's efficiency would be 0.0%."]}, "run_times": {"this_property": ["r²SCAN single point, 2 runs (12 atoms): 10 s (36 k-points) and 23 s (108 k-points) on 4 vCPUs (Intel Xeon).", "r²SCAN single point with band energies, 2 runs (12 atoms, 36 k-points): 10 s (bands at 53 k-points) and 23 s (bands at 89 k-points) on 16 vCPUs (Intel Xeon).", "r²SCAN single point with band energies (12 atoms, 36 k-points, bands at 10 k-points): 12 s on 4 vCPUs (Intel Xeon).", "HSE06 single point with band energies (12 atoms, 16 k-points, bands at 5 k-points): 12 s on 16 vCPUs (Intel Xeon).", "r²SCAN+SOC single point with band energies (12 atoms, 36 k-points, with a search for the band edges over many further k-points): 12 s on 16 vCPUs (Intel Xeon).", "r²SCAN+SOC single point with independent-particle optics (12 atoms, 36 k-points, 972-point k-mesh for the optics, 256 bands): 9.0 min on 16 vCPUs (Intel Xeon).", "r²SCAN single point with independent-particle optics (12 atoms, 36 k-points, 972-point k-mesh for the optics, 128 bands): 68 s on 16 vCPUs (Intel Xeon).", "r²SCAN single point with independent-particle optics (12 atoms, 54 k-points, 128 bands, k·p interpolation between the k-points): 87 s on 4 vCPUs (Intel Xeon).", "Together these used 3.1 vCPU-hours."]}}